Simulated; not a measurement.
{"formula": "Ca2Ir4PtB4", "space_group": "Fmmm", "property": "Bader charges", "method": {"name": "r²SCAN, with Bader's analysis of the density", "program": "our DFT code", "known_error": "In our tests on over 100 crystals, our DFT code's and VASP's mean charges of an element differed by 0.01 e in the median, and by about 0.3 e at most, in perchlorates, where our DFT code's match a calculation with all the electrons."}, "notes": ["Sites are numbered by element in the order of the structure's list, and are given only where an element's atoms differ by 0.05 e or more.", "A Bader charge is not an oxidation state: in a salt it's usually smaller, and in an alloy it also counts how the atoms share the space.", "Our own script averages the atoms' charges, and gives any maximum of the density on a bond between two like atoms of a non-metal or metalloid to those atoms.", "Electrons between the atoms, as in an electride, count as an atom's unless the density has a maximum there.", "The values leave out spin–orbit coupling."], "values": {"mean_charges_e": {"Ca": 1.44, "Ir": -0.61, "Pt": -0.81, "B": 0.09}, "charges_of_unlike_sites_e": {"Ir1": -0.46, "Ir2": -0.76}, "mean_basin_volumes_Å3": {"Ca": 12.6, "Ir": 18.9, "Pt": 20.7, "B": 8.0}}, "structure": {"cell": {"a": 5.543, "b": 9.795, "c": 11.314}, "sites": [["Ca", "8i", 0, 0, 0.3588], ["Ir", "8e", 0.25, 0.25, 0], ["Ir", "8f", 0.25, 0.25, 0.25], ["Pt", "4a", 0, 0, 0], ["B", "16m", 0, 0.1628, 0.1314]], "relaxed_in": "r²SCAN", "starting_structure": "a calculated one, made by putting other elements into a structure from the Materials Project or the Crystallography Open Database and relaxing it with the learned potential PET-OMat"}, "ground_state": {"method": "r²SCAN", "program": "our DFT code", "energy_above_hull_meV_per_atom": 9, "magnetic_order": "none"}, "run_times": {"this_property": ["Our DFT code, r²SCAN single point with Bader charges (11 atoms, 675 k-points): 24 s on 16 vCPUs (AMD EPYC)."]}}